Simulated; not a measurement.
{"formula": "K8ZnTl10", "space_group": "P4/nnc", "property": "effective masses", "method": {"name": "r²SCAN without spin–orbit coupling or phonons, as the bare bands' conductivity masses, averaged over each edge's carriers at 300 K", "program": "The DFT code and BoltzTraP2 26.3.1", "known_error": "In our tests on two lead chalcogenides, of whose gaps spin–orbit coupling takes much, masses without it were about four times the measured ones or more."}, "notes": ["A carrier's mass is the harmonic mean over directions.", "The distance to the next band is the least at one k-point, among the states within 0.1 eV of the edge.", "The remaining notes are on the crystal's structure and ground state.", "With spin–orbit coupling a gap in r²SCAN is usually too narrow, so it needn't be nearer the real one than the gap without."], "caution": "Some of these results are doubtful; see the notes after them.", "values": {"electron_mass_mₑ": 0.61, "electron_masses_by_direction_mₑ": {"in the ab plane": 0.83, "along c": 0.4}, "electron_density_of_states_mass_mₑ": 0.58, "effective_density_of_conduction_states_at_300_K_per_cm3": 1.1e+19, "conduction_bottom_at": "Γ", "distance_to_the_next_conduction_band_eV": 0.13, "hole_mass_mₑ": 0.99, "hole_masses_by_direction_mₑ": {"in the ab plane": 1.1, "along c": 0.84}, "hole_density_of_states_mass_mₑ": 3.1, "effective_density_of_valence_states_at_300_K_per_cm3": 1.4e+20, "valence_top_at": "R", "distance_to_the_next_valence_band_eV": 0.0}, "structure": {"origin_choice": 2, "cell": {"a": 10.326, "c": 13.855}, "sites": [["K", "16k", 0.0462, 0.6752, 0.1041], ["Zn", "2a", 0.25, 0.25, 0.25], ["Tl", "4e", 0.25, 0.25, 0.041], ["Tl", "16k", 0.0104, 0.1552, 0.3389]], "relaxed_in": "r²SCAN", "starting_structure": "a measured one from the Crystallography Open Database"}, "ground_state": {"method": "r²SCAN", "program": "dft", "energy_above_hull_meV_per_atom": 0, "magnetic_order": "none"}, "notes_on_the_results": {"notes": ["Spin–orbit coupling, which is left out, takes much of r²SCAN's gap, so the real masses may be far from these, and even several times lighter.", "The remaining notes are on the crystal's structure and ground state.", "In r²SCAN, a gap as narrow as this crystal's is often half the real one, or less.", "Spin–orbit coupling takes the ground state's density of states at the Fermi level from 0.00 to 0.21 per eV per atom."]}, "run_times": {"this_property": ["r²SCAN single point with band energies, 7 runs (38 atoms, 3×3×3 k-mesh): from 12 s (bands at 1 k-point) to 6.0 min (bands at 320 k-points) on 16 vCPUs, summing to 19 min.", "BoltzTraP2, band interpolation and Boltzmann transport (38 atoms, 12 bands, 481 irreducible k-points): 4 s on 4 vCPUs (Intel Xeon).", "Together these used 5.0 vCPU-hours."]}}